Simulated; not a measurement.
{"formula": "BaSrZn2O2Te2", "space_group": "P3m1", "property": "Seebeck coefficient against doping and temperature", "of": {"carriers": "holes"}, "method": {"name": "Boltzmann equation at a constant relaxation time, on HSE06's bands with spin–orbit coupling, as our own script fitted them to its levels and r²SCAN's", "program": "The DFT code and BoltzTraP2 26.3.1", "known_error": "In our only tests with gaps over 1 eV in r²SCAN, on three oxides and TiCoSb, whose gaps reach 2.2 eV, it fell short of all 14 measured coefficients, typically by a third. Our checks add no k-points between the lines that a note describes, so a value can occasionally be off by several times what they show, above all where many bands cross near an edge, as in a supercell."}, "notes": ["Each mass is that of one parabolic band with as many holes and the same conductivity or Seebeck coefficient.", "While one sign of carrier conducts, the coefficient depends on how the relaxation time changes with energy, and not on its length. The second set of values has scattering in proportion to the density of states, which in doped crystals missed measurements by more, nearly always falling short, and sometimes had the wrong sign.", "The highest power factor is sought among the dopings of 10¹⁷ to 10²¹ per cm³ that give the coefficient the carriers' own sign, and leave the Fermi level within 0.5 eV of the gap.", "Doping only moves the Fermi level in the static crystal's bands, which is crude at 10²¹ per cm³. Phonon drag and polarons are left out, and whether the crystal can be so doped or so heated isn't calculated.", "The remaining notes are on the crystal's structure and ground state.", "The gap in r²SCAN is typically 20 to 30% too narrow, by our tests.", "With spin–orbit coupling a gap in r²SCAN is usually too narrow, so it needn't be nearer the real one than the gap without."], "caution": "Some of these results are doubtful; see the notes after them.", "values": {"net_doping_per_cm3": [1e+18, 1e+19, 1e+20, 1e+21], "seebeck_coefficient_microvolt_per_K": {"300 K": [430, 237, 85, 18], "600 K": [521, 324, 143, 40], "900 K": [572, 375, 186, 65]}, "seebeck_coefficient_with_scattering_by_density_of_states_microvolt_per_K": {"300 K": [382, 189, 44, -2], "600 K": [465, 269, 94, 1], "900 K": [516, 319, 133, 10]}, "seebeck_coefficient_by_axis_microvolt_per_K": {"a": {"300 K": [431, 238, 85, 17], "600 K": [521, 324, 143, 39], "900 K": [572, 375, 186, 64]}, "c": {"300 K": [385, 195, null, 44], "600 K": [null, null, null, 83], "900 K": [null, null, null, 109]}}, "conductivity_over_relaxation_time_1e18_per_ohm_m_s": {"300 K": [0.079, 0.78, 6.7, 30], "600 K": [0.067, 0.66, 5.9, 30], "900 K": [0.057, 0.57, 5.2, 30]}, "conductivity_over_relaxation_time_by_axis_1e18_per_ohm_m_s": {"a": {"300 K": [0.12, 1.2, 9.9, 44], "600 K": [0.1, 0.99, 8.8, 44], "900 K": [0.085, 0.84, 7.7, 44]}, "c": {"300 K": [0.0028, 0.025, null, 0.94], "600 K": [null, null, null, 1.0], "900 K": [null, null, null, 1.1]}}, "fermi_level_below_the_valence_band_top_eV": {"300 K": [-0.07, 0.0, 0.11, 0.43], "600 K": [-0.19, -0.07, 0.08, 0.42], "900 K": [-0.34, -0.16, 0.05, 0.41]}, "conductivity_mass_in_electron_masses": {"300 K": [0.35, 0.36, 0.42, 0.95], "600 K": [0.42, 0.42, 0.48, 0.94], "900 K": [0.49, 0.5, 0.55, 0.95]}, "seebeck_mass_in_electron_masses": {"300 K": [0.61, 0.61, 0.64, 0.59], "600 K": [0.62, 0.62, 0.61, 0.67], "900 K": [0.62, 0.62, 0.61, 0.74]}, "highest_power_factor_over_relaxation_time_1e10_W_per_m_K2_s": {"300 K": 5.4, "600 K": 12, "900 K": 18}, "doping_at_that_power_factor_per_cm3": {"300 K": 4e+19, "600 K": 8e+19, "900 K": 1e+20}, "seebeck_coefficient_at_that_power_factor_microvolt_per_K": {"300 K": 136, "600 K": 160, "900 K": 166}, "gap_of_these_bands_eV": 2.68}, "structure": {"cell": {"a": 4.253, "c": 12.599}, "sites": [["Ba", "1a", 0, 0, 0], ["Sr", "1b", "1/3", "2/3", 0.5003], ["Zn", "1c", "2/3", "1/3", 0.3066], ["Zn", "1c", "2/3", "1/3", 0.7916], ["O", "1c", "2/3", "1/3", 0.4566], ["O", "1c", "2/3", "1/3", 0.942], ["Te", "1a", 0, 0, 0.7074], ["Te", "1b", "1/3", "2/3", 0.222]], "relaxed_in": "r²SCAN", "starting_structure": "a calculated one from the Open Quantum Materials Database"}, "ground_state": {"method": "r²SCAN", "program": "dft", "energy_above_hull_meV_per_atom": 29, "magnetic_order": "none"}, "notes_on_the_results": {"notes": ["The bands are r²SCAN's, corrected by a fit to HSE06's own levels at 37 k-points. Near the edges the fit misses a point that is left out of it by about 2 meV, on average.", "The bands have a gap of 2.68 eV, against a gap of 2.29 eV in r²SCAN with spin–orbit coupling.", "The sums count the calculated bands' states within 1.2 eV of the band edges, with BoltzTraP2's limit on the Fermi function's argument (fd._FD_XMAX) set to 60. For the second set, our script finds the mean squared velocity at each energy in bins of 0.005 meV, on up to eight randomly shifted k-meshes.", "BoltzTraP2 interpolated the bands from 875 k-points that symmetry leaves distinct, and misses further points near the edges by about 1 meV. The crystal's lattice planes lie up to 12.6 Å apart, so each k-point near a band edge was put on a line of 16 across the zone, at right angles to those planes. As a check, the sums were repeated with lines of half as many, and with a Fourier series that is smoother from one line to the next, each time with other random shifts. That changes the given tables of Seebeck coefficients and conductivities by 4% or less, with a coefficient's size taken as at least 86 μV/K and at most 500. The values along an axis are null wherever it conducts under 2% as well as the best, since the fit's errors of a few meV can exceed the bands' own dispersion along it.", "The values without an axis are for grains of all orientations side by side. It can conduct under 5% as well along c as it does at best, so the coefficient there is of little use."]}, "run_times": {"this_property": ["r²SCAN+SOC single point with band energies, 3 runs (8 atoms, 54 k-points): from 15 s (bands at 71 k-points) to 34 s (bands at 60 k-points) on 16 vCPUs, summing to 70 s.", "r²SCAN+SOC single point with band energies, 2 runs (8 atoms, 54 k-points): 34 s (bands at 7 k-points) and 45 s (bands at 12 k-points) on 4 vCPUs (Intel Xeon).", "Gaussian-process model of a hybrid's correction to the bands, 3 runs: 1 to 2 s each on 4 vCPUs (AMD EPYC), summing to 4 s.", "HSE06+SOC single point with band energies, 2 runs (8 atoms, 36 k-points, light settings): 3.8 min (bands at 12 k-points) and 6.2 min (bands at 18 k-points) on 16 vCPUs (Intel Xeon).", "r²SCAN+SOC single point with band energies, 5 runs (8 atoms, 54 k-points): from 1.9 min (bands at 150 k-points) to 4.2 min (bands at 149 k-points) on 16 vCPUs (Intel Xeon), summing to 15 min.", "BoltzTraP2, band interpolation and Boltzmann transport, 3 runs (8 atoms, 14 bands): from 46 s (451 irreducible k-points) to 62 s (875 irreducible k-points) on 4 vCPUs (AMD EPYC), summing to 2.6 min.", "Together these used 7.2 vCPU-hours."]}}